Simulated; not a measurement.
{"formula": "Rb3Bi5Cu2S10", "space_group": "Pnnm", "property": "Bader charges", "method": {"name": "r²SCAN+rVV10, with Bader's analysis of the density", "program": "our DFT code", "known_error": "In our tests on over 100 crystals, our DFT code's and VASP's mean charges of an element differed by 0.01 e in the median, and by about 0.3 e at most, in perchlorates, where our DFT code's match a calculation with all the electrons."}, "notes": ["A Bader charge is not an oxidation state: in a salt it's usually smaller, and in an alloy it also counts how the atoms share the space.", "Our own script averages the atoms' charges, and gives any maximum of the density on a bond between two like atoms of a non-metal or metalloid to those atoms.", "The values leave out spin–orbit coupling.", "The remaining notes are on the crystal's structure and ground state.", "The ground state's band edges weren't searched for again with spin–orbit coupling, so its gap with that may be too wide. The ground state's two gaps alone don't show whether spin–orbit coupling has inverted the bands.", "r²SCAN+rVV10 puts Cu's and Ag's filled d levels too high, so such a compound's gap is typically 0.6 to 1.1 eV too narrow, and can close.", "With spin–orbit coupling a gap in r²SCAN+rVV10 is usually too narrow, unless the bands are inverted, so it needn't be nearer the real one than the gap without."], "structure": {"cell": {"a": 14.574, "b": 17.741, "c": 4.037}, "sites": [["Rb", "2a", 0, 0, 0], ["Rb", "4g", 0.4753, 0.2495, 0], ["Bi", "2c", 0, 0.5, 0], ["Bi", "4g", 0.2637, 0.6061, 0], ["Bi", "4g", 0.2837, 0.9062, 0], ["Cu", "4g", 0.2172, 0.2572, 0], ["S", "4g", 0.095, 0.3615, 0], ["S", "4g", 0.1251, 0.1503, 0], ["S", "4g", 0.2031, 0.7711, 0], ["S", "4g", 0.3313, 0.4664, 0], ["S", "4g", 0.3805, 0.0567, 0]], "relaxed_in": "r²SCAN+rVV10", "starting_structure": "a measured one from the Crystallography Open Database"}, "values": {"mean_charges_e": {"Rb": 0.82, "Bi": 1.36, "Cu": 0.46, "S": -1.02}, "mean_basin_volumes_Å3": {"Rb": 27.9, "Bi": 22.0, "Cu": 14.3, "S": 29.9}}, "ground_state": {"method": "r²SCAN+rVV10", "program": "our DFT code", "energy_above_hull_meV_per_atom": 1, "magnetic_order": "none"}, "run_times": {"this_property": ["Our DFT code, r²SCAN+rVV10 single point with Bader charges (40 atoms, 60 k-points): 60 s on 16 vCPUs (AMD EPYC)."]}}